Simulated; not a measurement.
{"formula": "LuVO4", "space_group": "I4_1/amd", "property": "point defect", "of": {"defect": "interstitial Lu"}, "method": {"name": "HSE06 supercell at one k-point, with the atoms held where r²SCAN left them after a search in PBEsol, and corrected for its size", "program": "VASP 6.6.1, with our DFT code for the band gap and the permittivities, and pydefect 0.10.1 for the correction", "known_error": "This sort of defect wasn't checked systematically, but donors' levels deeper than 0.1 eV were 0.3 eV from measured ones on average, and anion vacancies' 0.5 eV."}, "notes": ["Charges from +3 to +1 were calculated, in a supercell of 72 atoms whose images lie 9.9 Å apart. There, at one mean-value k-point, away from Γ, VASP relaxed nine defect structures with PBEsol, and then, with r²SCAN, the best at each charge that the defect held. A relaxation stops, often at its first step in the second functional, once it is predicted to gain under 4 meV more in the first or 8 meV in the second, and that gain is counted. One that runs out of steps may have up to 50 meV left. The size correction (after Kumagai and Oba) uses a static permittivity of 9.4 to 16.0 by axis.", "Each charge's spin was chosen in PBEsol, at a k-point that splits degenerate levels, so a higher one may be the true one. Only its likeliest places were calculated, so a lower one may have been missed. Only the nearest neighbours are listed, so longer bonds may be left out.", "In such a compound of V, HSE06's gap may be too wide as well as too narrow, and the levels' depths err with it.", "The remaining notes are on the crystal's structure and ground state.", "In our tests on thirteen oxides of pentavalent V, the gap in r²SCAN was from 13% narrower than the measured one to 30% wider, and more often wider."], "structure": {"origin_choice": 2, "cell": {"a": 7.016, "c": 6.215}, "sites": [["Lu", "4a", 0, 0.75, 0.125], ["V", "4b", 0, 0.25, 0.375], ["O", "16h", 0, 0.0631, 0.1996]], "relaxed_in": "r²SCAN", "starting_structure": "a measured one from the Crystallography Open Database"}, "values": {"host_band_gap_eV": 4.48, "stable_charges": [3, 2, 1, 0], "further_charges_may_be_stable": true, "transition_levels": [{"charges": "+3/+2", "above_valence_band_eV": 2.37, "below_conduction_band_eV": 2.11}, {"charges": "+2/+1", "above_valence_band_eV": 2.93, "below_conduction_band_eV": 1.55}, {"charges": "+1/0", "above_valence_band_eV": null, "below_conduction_band_eV": null}]}, "ground_state": {"method": "r²SCAN", "program": "our DFT code", "energy_above_hull_meV_per_atom": 0, "magnetic_order": "none"}, "notes_on_the_results": {"notes": ["VASP then ran HSE06 on three of the defect's structures and on the perfect cell, with the atoms held. Those are the states that were stable in r²SCAN or might become so, and the hybrid hasn't tested any other charge. The valence-band top is the perfect cell's highest level, moved by r²SCAN's step from its k-point to the true top, and the gap of 4.5 eV is HSE06's by our DFT code.", "As the Fermi level rises through the gap, the defect's charge goes from +3 to +2, then +1, then 0. (+3/+2) lies 2.37 eV above the valence-band top and 2.11 eV below the conduction-band bottom. (+2/+1) lies 2.93 eV above the valence-band top and 1.55 eV below the conduction-band bottom. (+1/0) isn't settled: at a charge of 0, a further electron may well be held like the one before it, but this method can't show by how much. It isn't known whether the defect can turn negative.", "Counting from the valence-band top, the study from r²SCAN's energies, in the same gap, has (+3/+2) at 2.66 eV; (+2/+1) at 3.24 eV; (+1/0) not settled.", "At a charge of +3, it has 6 O at 2.11 to 2.28 Å. At a charge of +2, with one unpaired electron and 87% of the atoms' spin on one V, it has 6 O at 2.08 to 2.33 Å. At a charge of +1, with two unpaired electrons and 87% of the atoms' spin on two V, it has 6 O at 2.12 to 2.24 Å."]}, "run_times": {"this_property": ["Our DFT code, r²SCAN single point (12 atoms, 4×4×4 k-mesh): 7 s on 4 vCPUs (AMD EPYC).", "Our DFT code, HSE06 single point (12 atoms, 32 k-points): 12 s on 16 vCPUs (AMD EPYC).", "Our DFT code, r²SCAN single point with band energies (12 atoms, 5×5×5 k-mesh, bands at 4 k-points): 6 s on 4 vCPUs (AMD EPYC).", "Our DFT code, r²SCAN DFPT Γ-point phonons, permittivity and Born charges with their ground state (12 atoms, 4×4×4 k-mesh, further k-points of its own for the field's response): 11 s on 16 vCPUs (AMD EPYC).", "pydefect, finite-size charge corrections, 15 runs: 2 to 3 s each on 4 vCPUs, summing to 32 s.", "Its runs, timed or not, include those on the perfect crystal, and the semilocal search for the defect's structures."]}}